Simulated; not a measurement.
{"formula": "Ni8ZnP2", "space_group": "P-1", "property": "relaxed structure and formation energy", "method": {"name": "r²SCAN", "program": "dft", "known_error": "On alloys and other crystals with few anions or none in our tests, it missed measured formation enthalpies by 0.05 eV per atom and volumes by 1.5% on average. Its competing phases and elements may have used any of our builds. Put on one zero, their energies agreed within 0.13 meV per atom in nine of ten, but about one magnetic run in fifty ended in another state."}, "notes": ["A learned potential took the relaxation's first steps, and DFT finished it. No distortion of lower symmetry was looked for, except any that an order of spins or orbitals brings, so the crystal may be unstable against one.", "The hull is built from a list of measured and predicted phases of these elements, in the same method. Most of those were relaxed by a learned potential and then loosely by DFT, which in a few left the potential's cell as it was.", "In our tests the cohesive energies of 22 transition metals missed by 0.4 eV per atom on average, and a compound carries its elements' errors in proportion.", "The states at the Fermi level are averaged over about 0.1 eV.", "A label such as Ni1 counts that element's sites, in the structure's order.", "The formation energy is relative to ferromagnetic fcc Ni, hcp Zn and black P (measured enthalpies usually start from red P or else from white P, which lies higher).", "Our list of phases has no other structure of this formula, so none was compared."], "structure": {"cell": {"a": 4.312, "b": 4.938, "c": 6.376, "alpha": 109.48, "beta": 103.32, "gamma": 99.4}, "sites": [["Ni", "2i", 0.1451, 0.8914, 0.3582], ["Ni", "2i", 0.2031, 0.4192, 0.3809], ["Ni", "2i", 0.25, 0.5798, 0.9713], ["Ni", "2i", 0.3894, 0.8969, 0.7637], ["Zn", "1a", 0, 0, 0], ["P", "2i", 0.3939, 0.3059, 0.682]], "relaxed_in": "r²SCAN", "before_relaxation": {"source": "a calculated one from the Alexandria database", "space_group": "P-1", "cell": {"a": 4.362, "b": 4.998, "c": 6.442, "alpha": 109.52, "beta": 103.14, "gamma": 99.56}, "sites": [["Ni", "2i", 0.1442, 0.8903, 0.3584], ["Ni", "2i", 0.2034, 0.4189, 0.3824], ["Ni", "2i", 0.2505, 0.5786, 0.9703], ["Ni", "2i", 0.3901, 0.8963, 0.763], ["Zn", "1a", 0, 0, 0], ["P", "2i", 0.3964, 0.3043, 0.6821]]}}, "values": {"formation_energy_eV_per_atom": -0.322, "energy_above_hull_meV_per_atom": 53, "cohesive_energy_eV_per_atom": 4.46, "band_gap_eV": 0.0, "states_at_fermi_level_per_eV_per_atom": 0.63, "unenhanced_sommerfeld_coefficient_mJ_per_K2_per_mol_of_atoms": 1.48, "density_g_per_cm3": 8.25, "volume_Å3_per_atom": 10.93, "magnetic_order": "none", "dimensions_of_bonding": 3, "is_polar": false, "nearest_neighbours_Å": {"Ni–P": 2.18, "Ni–Zn": 2.45}, "neighbours": {"Ni1": "3 P (1 at 2.25, 1 at 2.29 and 1 at 2.38 Å), 8 Ni at 2.43 to 2.74 Å and 1 Zn at 2.48 Å", "Ni2": "2 P at 2.19 and 2.22 Å, 8 Ni at 2.43 to 2.66 Å and 1 Zn at 2.45 Å", "Ni3": "2 P at 2.18 and 2.21 Å, 7 Ni at 2.32 to 2.62 Å and 2 Zn at 2.46 and 2.97 Å", "Ni4": "2 P at 2.25 and 2.79 Å, 9 Ni at 2.45 to 2.74 Å and 2 Zn at 2.51 and 2.59 Å [1 more P at 3.10 Å]", "Zn": "12 Ni (10 at 2.45 to 2.59 and 2 at 2.97 Å) [distorted icosahedron]", "P": "9 Ni (8 at 2.18 to 2.38 and 1 at 2.79 Å)"}, "lowest_mixture_of_other_formulas": [{"formula": "Ni10ZnP3", "space_group": "P-3m1", "share_of_atoms": 0.849, "formation_energy_eV_per_atom": -0.425, "structure_is_from": "the Materials Project"}, {"formula": "Ni", "share_of_atoms": 0.091}, {"formula": "NiZn", "space_group": "P4/mmm", "share_of_atoms": 0.061, "formation_energy_eV_per_atom": -0.254, "structure_is_from": "the Materials Project"}], "energy_above_that_mixture_meV_per_atom": 53}, "notes_on_the_results": {"notes": ["Through its 3 P, Ni1 shares edges with 2 Ni, and corners with 20 Ni (Ni–P–Ni 64 to 155°). Through their 2 P, Ni2 and Ni3 each share an edge with 1 Ni, and corners with 14 Ni (Ni–P–Ni 57 to 155°). Through its 2 P, Ni4 shares corners with 16 Ni (Ni–P–Ni 57 to 157°). That count leaves out Zn.", "The relaxed crystal is itself among the listed phases, one from Alexandria.", "No lower state came from starting with parallel or opposed spins."]}, "run_times": {"relaxation_and_ground_state": ["The learned potential PET-OMat, first guess at the structure, which DFT may not use (11 atoms): 12 s on 4 vCPUs (AMD EPYC).", "r²SCAN single point (11 atoms, 84 k-points, spin-polarised): 25 s on 4 vCPUs (AMD EPYC).", "r²SCAN single point, 13 runs: from 8 s (11 atoms, 300 k-points, light settings) to 66 s (22 atoms, 168 k-points, spin-polarised, light settings) on 16 vCPUs (AMD EPYC), summing to 5.1 min.", "r²SCAN relaxation (11 atoms, 330 k-points, 6 steps): 15 s on 16 vCPUs (AMD EPYC).", "r²SCAN single point with band energies (11 atoms, 420 k-points, bands at 1,024 k-points): 38 s on 16 vCPUs (AMD EPYC).", "Together these used 99 vCPU-minutes."]}}